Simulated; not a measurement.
{"formula": "Mg2SeS", "space_group": "R-3m", "property": "Bader charges", "method": {"name": "r²SCAN, with Bader's analysis of the density", "program": "our DFT code", "known_error": "In our tests on over 100 crystals, our DFT code's and VASP's mean charges of an element differed by 0.01 e in the median, and by about 0.3 e at most, in perchlorates, where our DFT code's match a calculation with all the electrons."}, "notes": ["A Bader charge is not an oxidation state: in a salt it's usually smaller, and in an alloy it also counts how the atoms share the space.", "Our own script averages the atoms' charges, and gives any maximum of the density on a bond between two like atoms of a non-metal or metalloid to those atoms.", "The remaining notes are on the crystal's structure and ground state.", "The gap in r²SCAN is typically 20 to 30% too narrow, by our tests."], "values": {"mean_charges_e": {"Mg": 1.7, "Se": -1.68, "S": -1.72}, "mean_basin_volumes_Å3": {"Mg": 5.9, "Se": 33.4, "S": 31.0}}, "structure": {"cell": {"a": 3.775, "c": 18.5}, "sites": [["Mg", "6c", 0, 0, 0.2468], ["Se", "3a", 0, 0, 0], ["S", "3b", 0, 0, 0.5]], "relaxed_in": "r²SCAN", "starting_structure": "a calculated one from the Alexandria database"}, "ground_state": {"method": "r²SCAN", "program": "our DFT code", "energy_above_hull_meV_per_atom": 19, "magnetic_order": "none"}, "run_times": {"this_property": ["Our DFT code, r²SCAN single point with Bader charges (4 atoms, 500 k-points): 5 s on 4 vCPUs (AMD EPYC)."]}}